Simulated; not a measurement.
{"formula": "K3DyY2Se6", "space_group": "C2/m", "property": "band gap", "method": {"name": "HSE06, without phonons or spin–orbit coupling", "program": "our DFT code", "known_error": "In our tests on six semiconductors with 4f electrons in the core, HSE06's gap was narrower than the measured one, mostly an edge of absorption, by 0.35 eV on average and by up to 0.6."}, "notes": ["HSE06's band edges were sought on its k-mesh, at points where the ground state's bands lie at or near their edges, and where its own levels pointed to a narrower gap. So a place that symmetry doesn't fix is usually taken from those bands, and is only rough.", "Real 4f levels can lie within the gap, and absorb light below it.", "Coordinates of k are in the reciprocal axes of the conventional cell.", "The remaining notes are on the crystal's structure and ground state.", "Dy is calculated as trivalent, with its 4f electrons held in the core, so their moment and levels are left out. Its PAW file is pslibrary's, regenerated with an added f projector that was set by agreement with VASP."], "structure": {"cell": {"a": 7.229, "b": 12.521, "c": 7.928, "beta": 107.7}, "sites": [["K", "2a", 0, 0, 0], ["K", "4g", 0, 0.3333, 0], ["Dy", "2d", 0, 0.5, 0.5], ["Y", "4h", 0, 0.1666, 0.5], ["Se", "4i", 0.2366, 0, 0.708], ["Se", "8j", 0.2356, 0.3336, 0.7078]], "relaxed_in": "r²SCAN+rVV10", "starting_structure": "a calculated one from the Alexandria database"}, "values": {"band_gap_eV": 2.75, "gap_type": "indirect", "valence_top_at": "Γ", "conduction_bottom_at": "zone-boundary point k = (0.5, 0.5, −0.5)", "least_direct_gap_eV": 3.28, "least_direct_gap_at": "near k = (0, 0.85, 0)"}, "ground_state": {"method": "r²SCAN+rVV10", "program": "our DFT code", "energy_above_hull_meV_per_atom": 0, "band_gap_eV": 2.27, "magnetic_order_without_4f_moments": "none"}, "run_times": {"this_property": ["Our DFT code, HSE06 single point with band energies (12 atoms, 30 k-points, bands at 6 k-points): 2.3 min on 16 vCPUs (Intel Xeon)."]}}